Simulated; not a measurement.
{"formula": "C10H13Cl3CoN4", "space_group": "Cc", "property": "effective masses", "method": {"name": "r²SCAN+rVV10 without spin–orbit coupling or phonons, as the bare bands' conductivity masses, averaged over each edge's carriers at 300 K", "program": "The DFT code and BoltzTraP2 26.3.1"}, "notes": ["A carrier's mass is the harmonic mean over directions.", "The distance to the next band is the least at one k-point, among the states within 0.1 eV of the edge.", "A density-of-states mass is that of one band with both spins which would hold as many carriers.", "The moments are held in their order, which a real crystal may have lost at 300 K. Another order, even of nearly the same energy, can halve or double a heavy mass.", "Values are capped at 50 mₑ. A heavier mass is only rough, and the interpolation's noise can make it far too light.", "Coordinates of k are in the reciprocal axes of the conventional cell.", "The remaining notes are on the crystal's structure and ground state.", "Without a U, the gap in r²SCAN+rVV10 of a compound with moments on an open d shell can be several times too narrow.", "r²SCAN+rVV10 can choose the wrong magnetic order, or give one to a crystal that really has none."], "caution": "Some of these results are doubtful; see the notes after them.", "values": {"electron_mass_mₑ": 15, "electron_masses_by_direction_mₑ": {"along a": 9.3, "normal to the ab plane": 20, "along b": 22}, "electron_density_of_states_mass_mₑ": 4.6, "effective_density_of_conduction_states_at_300_K_per_cm3": 2.5e+20, "conduction_bottom_at": "zone-boundary point k = (1, 0, 0)", "distance_to_the_next_conduction_band_of_its_spin_eV": 0.0, "distance_to_the_conduction_bottom_of_the_other_spin_eV": 0.7, "hole_mass_mₑ": 36, "hole_masses_by_direction_mₑ": {"at 4° from the normal to the bc plane": 25, "along b": 34, "at 4° from c": "over 50"}, "hole_density_of_states_mass_mₑ": 10, "effective_density_of_valence_states_at_300_K_per_cm3": 8.1e+20, "valence_top_at": "near k = (0, 0.67, 0)", "distance_to_the_next_valence_band_of_its_spin_eV": 0.0, "distance_to_the_valence_top_of_the_other_spin_eV": 0.3}, "structure": {"cell": {"a": 12.592, "b": 7.997, "c": 13.89, "beta": 106.19}, "sites": [["Co", "4a", 0.0011, 0.1576, 0.0028], ["C", "4a", 0.0092, 0.4477, 0.1256], ["C", "4a", 0.0282, 0.4485, 0.7074], ["C", "4a", 0.0511, 0.2092, 0.2252], ["C", "4a", 0.0615, 0.4794, 0.3029], ["C", "4a", 0.0729, 0.309, 0.3122], ["C", "4a", 0.244, 0.2217, 0.5937], ["C", "4a", 0.2515, 0.3918, 0.5855], ["C", "4a", 0.2699, 0.1444, 0.6882], ["C", "4a", 0.2855, 0.4902, 0.6728], ["C", "4a", 0.3037, 0.2419, 0.7717], ["N", "4a", 0.021, 0.2795, 0.1328], ["N", "4a", 0.0582, 0.0415, 0.2325], ["N", "4a", 0.2955, 0.3445, 0.1713], ["N", "4a", 0.3106, 0.4101, 0.7626], ["H", "4a", 0.0169, 0.3151, 0.6965], ["H", "4a", 0.0403, 0.03, 0.6699], ["H", "4a", 0.0771, 0.442, 0.8688], ["H", "4a", 0.0906, 0.0131, 0.8001], ["H", "4a", 0.0954, 0.2479, 0.3846], ["H", "4a", 0.22, 0.145, 0.5269], ["H", "4a", 0.2341, 0.4542, 0.5137], ["H", "4a", 0.265, 0.0106, 0.696], ["H", "4a", 0.2751, 0.2846, 0.1044], ["H", "4a", 0.3214, 0.2791, 0.2365], ["H", "4a", 0.3267, 0.1949, 0.8477], ["H", "4a", 0.3373, 0.4783, 0.8268], ["H", "4a", 0.4828, 0.0028, 0.5499], ["Cl", "4a", 0.1601, 0.1629, 0.958], ["Cl", "4a", 0.3637, 0.2018, 0.3933], ["Cl", "4a", 0.4541, 0.3862, 0.0037]], "relaxed_in": "r²SCAN+rVV10", "starting_structure": "a measured one from the Crystallography Open Database"}, "ground_state": {"method": "r²SCAN+rVV10", "program": "dft", "energy_above_hull_meV_per_atom": 168, "magnetic_order": "ferromagnetic", "kind_of_order_is_decided_in_this_method": false}, "notes_on_the_results": {"notes": ["The valence band comes within 0.02 eV of its top at the zone-boundary point k = (1, 0, 0) too.", "Holes, whose edge lies at a point near k = (0, 0.67, 0): 25.2 mₑ at 4° from the normal to the bc plane, 34.5 along b and 72 at 4° from c, with a harmonic mean of 36.4. Their band comes within 0.02 eV of that edge at the zone-boundary point k = (1, 0, 0), where the gap counts as direct. Their density-of-states mass, that of one band with both spins which would hold as many carriers as all their valleys do, is 10.2 mₑ. At the edge's own wavevector, the next band of its spin lies 0.04 eV lower. Among the states within 0.1 eV of the edge, that vertical distance falls to zero. The other spin's edge lies about 0.30 eV lower.", "HSE06 puts the valence top at zone-boundary point k = (0.5, 0.5, −0.5), so the holes' masses may differ from these.", "The gap of these bands, 2.07 eV, is well under HSE06's, 3.73, but HSE06 can overstate the gaps of such compounds, so either may be the nearer.", "A check of the slopes at some points suggests that the interpolation makes the holes about 10% too heavy.", "The remaining notes are on the crystal's structure and ground state.", "Its volume ends 7% smaller than in the measured structure from which it began. The calculation leaves out thermal and zero-point expansion.", "The magnetic order is undecided, since the lowest states are too close to rank with confidence. The spins lie 7.4 Å or more apart and hardly couple, so they would be paramagnetic at all but the lowest temperatures.", "The gap depends on the order: in r²SCAN+rVV10 and on the same k-points, another state, with opposed spins and no net moment, has a gap that is 0.07 eV wider."], "on_the_method": {"known_error": "We have no test on magnets or on crystals of molecules or on bands as narrow as its electrons' and holes', whose masses depend strongly on the functional, and whose real carriers often hop as small polarons."}}, "run_times": {"this_property": ["r²SCAN+rVV10 single point with band energies, 4 runs (62 atoms, 64 k-points, spin-polarised): from 51 s (bands at 30 k-points) to 10 min (bands at 320 k-points) on 16 vCPUs, summing to 19 min.", "BoltzTraP2, band interpolation and Boltzmann transport (62 atoms, 14 bands, 35 irreducible k-points): 5 s on 4 vCPUs (AMD EPYC).", "Together these used 5.0 vCPU-hours."]}}